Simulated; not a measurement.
{"formula": "LiCl", "space_group": "Fm-3m", "property": "a first look at the phonon spectrum and its stability", "method": {"name": "harmonic phonons in a learned potential, starting from the crystal as relaxed in r²SCAN", "program": "the learned potential PET-OMat", "settings": {"potential": "PET-OMat"}, "run_in": "PET-OMat", "by_quantity": ["standard entropy: PET-OMat, harmonic, on a structure that the potential relaxed and DFT didn't, at 298 K", "heat capacity: PET-OMat, harmonic, at constant volume, on a structure that the potential relaxed and DFT didn't, at 298 K", "highest phonon at Γ without LO–TO splitting: PET-OMat, harmonic, on a structure that the potential relaxed and DFT didn't"], "in_general": "The potential, and not DFT, relaxes the crystal. Force constants come from moving each atom in a supercell. A potential has no electric fields or spins, so the LO–TO splitting is missing. In PET-MAD, 14 of 217 non-magnetic crystals known at room temperature have imaginary modes, and nine in ten of the stable ones' entropies lie within 8% of measured ones (CRC Handbook; Robie and Hemingway, 1995). The potential gives the forces, and no DFT is run. Our own scripts relax the crystal, and find the force constants and frequencies at the calculated wavevectors. phonopy interpolates, and the scripts sum over its modes."}, "notes": ["Dispersion: every mode's frequency in cm⁻¹ along three lines from Γ, in the reciprocal axes of the conventional cell, up to the wave that doubles the primitive cell. A point with * is interpolated."], "structure": {"cell": {"a": 5.113}, "sites": [["Li", "4a", 0, 0, 0], ["Cl", "4b", 0.5, 0.5, 0.5]], "relaxed_in": "r²SCAN", "starting_structure": "a measured one from the Crystallography Open Database"}, "values": {"has_no_imaginary_phonon_by_a_learned_potential": true, "lowest_optical_phonon_at_Γ_(negative_if_imaginary)_by_a_learned_potential_in_cm⁻¹": 170, "highest_phonon_at_Γ_without_the_LO_shift_by_a_learned_potential_in_cm⁻¹": 170, "lowest_phonon_among_the_waves_that_double_the_cell_(negative_if_imaginary)_by_a_learned_potential_in_cm⁻¹": 103, "most_imaginary_phonon_(negative_or_0_if_there_is_none)_by_a_learned_potential_in_cm⁻¹": 0, "top_of_the_phonon_spectrum_by_a_learned_potential_in_cm⁻¹": 392, "mean_phonon_frequency_by_a_learned_potential_in_cm⁻¹": 183, "ratio_of_the_lowest_phonon_gap's_upper_edge_to_its_lower_(1_if_there_is_no_gap)_by_a_learned_potential": 1, "zero-point_energy_by_a_learned_potential_in_meV_per_atom": 34.0, "vibrational_entropy_at_298_K_by_a_learned_potential_in_J/(K·mol_of_atoms)": 30.7, "harmonic_heat_capacity_at_298_K_by_a_learned_potential_in_J/(K·mol_of_atoms)": 23.2}, "notes_on_the_results": {"notes": ["Harmonic phonons in the learned potential PET-OMat, which learned PBE, from moving each atom in a supercell at least 17 Å across. The potential itself relaxed the crystal, to 17.00 Å³ per atom, and every value here is for that structure, which DFT didn't relax. The potential has no electric fields, so a polar insulator's LO–TO splitting is missing, and the top of its spectrum may be too low.", "Stability: no mode is imaginary at the wavevectors that were calculated, and the interpolation finds none between them, though it can miss a weak instability to a uniform strain.", "At Γ the optical modes are at 170 (×3) cm⁻¹. The whole spectrum's top is 392 cm⁻¹.", "On the zone's boundary, where a wave doubles the cell, the lowest mode at each point is 103 cm⁻¹ at L and 129 cm⁻¹ at X. The softest has 100% of its kinetic energy on Cl, and moves the atoms mostly across the wavevector. Cl moves furthest.", "The spectrum has no gap wider than 6 cm⁻¹.", "The mean frequency is 183 cm⁻¹. By element it is 224 for Li and 142 for Cl. At 298 K the root-mean-square displacement along one axis is 0.171 Å for Li and 0.121 Å for Cl.", "The zero-point energy is 34.0 meV per atom, and the vibrational free energy, with it, is −12 meV per atom at 298 K, −137 at 600 K and −363 at 1000 K. At 298 K the entropy is 30.7 and the heat capacity at constant volume 23.2 J/(K·mol of atoms), which is 93% of 3R. These leave out anharmonicity, thermal expansion and any part of the electrons or spins.", "Along (ζ, 0, 0), ζ = 0: 0 (×3), 170 (×3); ζ = 1/4*: 62 (×2), 74, 185 (×2), 308; ζ = 1/2: 97 (×2), 143, 180 (×2), 311; ζ = 3/4*: 121 (×2), 181 (×2), 187, 242; ζ = 1: 129 (×2), 187 (×2), 195, 215.", "Along (ζ, ζ, 0), ζ = 0: as above; ζ = 1/4: 58, 78, 116, 176, 177, 377; ζ = 1/2: 102, 142, 178, 185, 194, 331; ζ = 3/4: 127, 166, 181, 185, 209, 249; ζ = 1: 129 (×2), 187 (×2), 195, 215.", "Along (ζ, ζ, ζ), ζ = 0: as above; ζ = 1/8*: 45 (×2), 78, 178 (×2), 308; ζ = 1/4*: 77 (×2), 139, 185 (×2), 391; ζ = 3/8*: 97 (×2), 186 (×2), 191, 382; ζ = 1/2: 103 (×2), 188 (×2), 206, 387."]}, "run_times": {"this_calculation": ["The learned potential PET-OMat, relaxation, and finite-displacement phonons in a supercell (256 atoms, 12 displacements): 14 s on 4 vCPUs (AMD EPYC).", "phonopy, phonon spectrum and thermal properties from given force constants (2 atoms): 2 s on 4 vCPUs (AMD EPYC).", "phonopy, phonon dispersion from given force constants (2 atoms): 2 s on 4 vCPUs (AMD EPYC).", "Together these used 72 vCPU-seconds."]}}